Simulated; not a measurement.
{"step": "CNH2* → NH2* + C*", "face": "HfSi(210)", "about": "Part of a network of reactions for the thermal atomic layer deposition of HfSi on itself. The slab was cut from the crystal at rev-vdW-DF2's lattice (a = 6.878, b = 3.778, c = 5.234 Å), and is 6.0 Å thick, with its lowest 42% of atoms held and Si outermost. In rev-vdW-DF2 it had the lowest surface energy of 39 endings of 9 low-index faces that aren't polar, each in its smallest cell, at chemical potentials midway between those of the film's equilibria with its two neighbouring solids. In rev-vdW-DF2's tests of this slab with Cl, CO and an adatom, a finer k-mesh than the energies' moved an energy of adsorption by up to 0.004 eV (0.2%), a wider cell (where the site was the same) by 0.009 eV (0.5%), and more held layers by 0.07 eV (4.1%), where the percentages are of those energies' mean size.", "method": "Plane-wave PAW DFT in our DFT code. rev-vdW-DF2 made the structures and vibrations, from starts that learned potentials proposed, and r²SCAN+rVV10, optB88-vdW and RPBE are single points on those structures. optB88-vdW is close kin to rev-vdW-DF2, so their agreement shows little, and RPBE has no dispersion, so it binds large fragments too weakly. A star marks what is adsorbed. Each fragment is alone in its cell on a clean face, where a film that grows is crowded and rough. Energies are electronic, with no zero-point energy unless they say so. The slab is Hf24Si24, with its lowest 20 atoms held, in a cell of 1.07 nm² by 22.5 Å, with a dipole correction. Its k-mesh is 2×2 shifted for structures and 3×3 for energies, which are extrapolated from a Gaussian smearing of 0.2 eV. Each energy had a search for lower electronic states. rev-vdW-DF2's also tested for a magnet, and the other methods have spin only where it found one. Wavenumbers are with the slab held still, so by the reduced mass the stretch of a bond to one of its atoms is too low, by up to about half where that atom is much the lighter. Reactants and products are each at their lowest found, and apart, from runs that aren't among those timed here. Atoms count as bonded within 1.22 times the sum of their covalent radii plus 0.1 Å, and hollows of different stacking aren't told apart.", "search": "The learned potential PET-MAD began 18 scans and 40 guesses with the bonds half made, and refined the lowest, which it also tried at 24 other places. Another learned potential climbed from 32 copies of the lowest tops. DFT tried 4 of the lowest paths, and a lower one may exist. Moves between sites and conformers are taken to be faster than the step. One calculator jumped between all these structures, which is the likely cause of any warning on its trajectory's energy.", "known_errors": ["Against 15 barriers of small molecules on Ru, Rh, Ir and NiAl, derived from measurements (three are those of functionals that match molecular beams, one of them RPBE), the mean absolute error was 0.41 eV (46% of the mean size) in rev-vdW-DF2, 0.50 (55%) in r²SCAN+rVV10, 0.35 (39%) in optB88-vdW and 0.16 (18%) in RPBE. On average rev-vdW-DF2 put the 7 from the gas 0.56 eV (77%) too low, the 5 splittings on the surface 0.29 eV (31%) too low and the 3 recombinations 0.28 eV (22%) too high. In rev-vdW-DF2, 29 differences between them of over 0.2 eV (0.87 on average) were 58% off, and 86% had the right sign. So rev-vdW-DF2 missed our pass mark (0.2 eV and 25%, with differences under 50% off and 85% right in sign). RPBE met it. Trends between faces are barely tested. No measured case had a halogen, a precursor or a large ligand, or was on Mo or a silicide.", "A random 162 steps were searched again on PET-MAD alone, about three times as hard and from another seed. In rev-vdW-DF2 its top was over 0.1 eV lower (about 14% of a typical barrier) in 24, and that much higher in 11. Only 10 of the lower ones were converged saddles that lead to the products, and those were at most 0.5 eV lower.", "As a test of the program alone, VASP made r²SCAN+rVV10 single points on the same structures for 1099 steps of smaller fragments without spin. Its barriers differed from our DFT code's by a mean 0.004 eV (0.6% of their mean size), and by at most 0.03."], "outcome": "The top is a saddle that was converged on DFT's forces, with a negative curvature along its mode. DFT relaxations from its two sides gave the structures before and after it. Those could stop at 0.05 eV/Å, so either may be a shelf and no true minimum.", "top_above_the_reactants_eV": {"rev-vdW-DF2": 1.52, "r²SCAN+rVV10": 1.61, "optB88-vdW": 1.43, "RPBE": 1.45, "range": "0.18 eV, 12% of their mean size (0.18 eV without RPBE)"}, "reaction_energy_eV": {"rev-vdW-DF2": 0.05, "r²SCAN+rVV10": 0.15, "optB88-vdW": -0.06, "RPBE": 0.26, "range": "0.32 eV, 246% of their mean size (0.21 eV without RPBE)", "signs": "differ"}, "rates": {"about": "By transition-state theory, at kT/h over the highest in free energy of the top and the two sides, with no tunnelling, diffusion or count of equivalent paths. Where two fragments meet, a constant is per site, and is to be multiplied by both coverages. The adsorbate's atoms vibrate harmonically on a rigid slab, with imaginary modes and those under 50 cm⁻¹ raised to that, which understates the entropy of what is loosely bound.", "°C": [200, 300, 400], "forward": {"rev-vdW-DF2_zero_point_change_to_the_top_eV": -0.14, "rev-vdW-DF2_prefactor_over_the_top_at_300_°C_per_s": "9.9e+13", "log10_rate_constant_per_s": {"rev-vdW-DF2": [-0.9, 1.8, 3.7], "r²SCAN+rVV10": [-1.9, 1.0, 3.1], "optB88-vdW": [0.1, 2.6, 4.4], "RPBE": [-0.1, 2.5, 4.3], "range": [2.0, 1.6, 1.3], "range_without_RPBE": [2.0, 1.6, 1.3]}}, "backward": {"rev-vdW-DF2_zero_point_change_to_the_top_eV": -0.07, "rev-vdW-DF2_prefactor_over_the_top_at_300_°C_per_s": "6.5e+13", "log10_rate_constant_per_s": {"rev-vdW-DF2": [-1.3, 1.4, 3.4], "r²SCAN+rVV10": [-1.1, 1.5, 3.4], "optB88-vdW": [-1.3, 1.4, 3.3], "RPBE": [1.8, 4.0, 5.5], "range": [3.1, 2.6, 2.2], "range_without_RPBE": [0.2, 0.1, 0.1]}}}, "in_rev-vdW-DF2": {"apart": {"CNH2*": "C to 2 Hf and 1 Si; N to 1 Hf", "C*": "C to 4 Hf and 1 Si", "NH2*": "N to 2 Hf"}, "along_the_path": {"before": {"eV_against_the_top_on_the_structures_mesh": -1.44, "parting_C1–N2_Å": 1.43, "bonded": "C to 2 Hf and 1 Si; N to 1 Hf"}, "top": {"eV_against_the_top_on_the_structures_mesh": 0.0, "parting_C1–N2_Å": 2.3, "bonded": "C to 2 Hf and 1 Si; N to 1 Hf"}, "after": {"eV_against_the_top_on_the_structures_mesh": -1.48, "parting_C1–N2_Å": 3.28, "bonded": "C to 4 Hf and 1 Si; N to 1 Hf"}}, "at_the_top": {"bonds_to_the_slab_Å": {"C1–Si(s)": [1.79], "C1–Hf(s)": [2.1, 2.39], "N2–Hf(s)": [2.1]}, "own_bonds_Å": {"N2–H3": 1.02, "N2–H4": 1.02}, "bader_charge_e": -2.02, "bader_charges_e": {"C1": -1.64, "N2": -1.11, "H3": 0.37, "H4": 0.36}, "work_function_eV": {"clean": 4.4, "with_it": 4.22}, "d_band_centre_of_the_bonded_atoms_when_clean_eV": 1.42, "largest_move_of_a_slab_atom_Å": 0.39, "wavenumbers_cm-1": "234i 61i 167 243 411 475 502 541 728 1488 3400 3493", "structure_Å": "C1 0.00 0.00 0.70; N2 1.79 0.76 1.93; H3 1.98 -0.13 2.39; H4 1.29 1.36 2.58; Hf(s) -0.06 -1.44 -0.83; Hf(s) 1.96 1.08 -0.15; Si(s) -0.95 1.39 0.10"}}, "notes_on_the_results": {"doubts": ["C* moves an atom of the slab by 0.99 Å, so it doesn't simply lie on the face as that was cut."]}, "run_times": ["a search for a fragment's poses with the learned potential PET-MAD (52 atoms): 66 s on 16 vCPUs (AMD EPYC).", "a search for a step's saddles with the learned potential PET-MAD (52 atoms): 521 s on 16 vCPUs (AMD EPYC).", "rev-vdW-DF2 search for a saddle and its ends in our DFT code, with the learned potential PET-MAD choosing the steps, 2 runs (52 atoms): 312 to 1,433 s each on 16 vCPUs (AMD EPYC).", "rev-vdW-DF2 relaxation of a slab in our DFT code (48 atoms): 69 s on 16 vCPUs (Intel Xeon).", "rev-vdW-DF2 single point on a slab in our DFT code, with a search for lower electronic states, 3 runs (48 to 52 atoms): 25 to 357 s each on 16 vCPUs (Intel Xeon).", "r²SCAN+rVV10 single point on a slab in our DFT code, with a search for lower electronic states, 2 runs (48 to 52 atoms): 90 to 256 s each on 16 vCPUs (AMD EPYC, Intel Xeon).", "optB88-vdW single point on a slab in our DFT code, with a search for lower electronic states, 2 runs (48 to 52 atoms): 33 to 50 s each on 16 vCPUs (AMD EPYC).", "RPBE single point on a slab in our DFT code, with a search for lower electronic states, 2 runs (48 to 52 atoms): 24 to 49 s each on 16 vCPUs (AMD EPYC, Intel Xeon).", "searches for saddles and their ends with a learned potential, and not DFT (52 atoms): 26 s on one shared H100.", "rev-vdW-DF2 force constants of an adsorbate by finite differences in our DFT code (52 atoms): 482 s on 16 vCPUs (AMD EPYC)."]}